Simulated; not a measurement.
{"formula": "ZrRhGe", "space_group": "P-62m", "property": "orbital make-up of the electronic states", "method": {"name": "r²SCAN, with Löwdin's projections of the states", "program": "our DFT code", "known_error": "In our tests on 61 crystals, our DFT code and VASP agreed within 0.05 eV on a centre and 1 point on a share nine times in ten, but another choice of orbitals often changes a share by 10 to 60% of itself, and typically moves a centre by 0.1 eV, or by 0.3 for an early metal's d and 0.7 for a metal's p."}, "notes": ["Our DFT code projects the states on free atoms' orbitals, made orthogonal by Löwdin's method, and our own script averages over energy, so counts and shares are approximate.", "A shell's centre is the mean energy of the middle 80% of its filled states, over all its element's atoms, and its marks are the means around their 10% and 90% points. Its count includes its share of the bonds, so a formally empty shell has one too.", "Energies are from the Fermi level, and states are counted down to −12 eV, or −17 for Zr 4d, Ge 4s and Ge 4p. A shell may have gaps between its marks, so its centre is a mean and needn't be a level. Weight in a distant band can pull a mark far out, and the centre too.", "Densities of states are of both spins, and are converged to about 5%, except beside narrow peaks and in dips. Those at the Fermi level are averaged over about 0.1 eV, so beside a steep edge they take in its tail.", "The rest of the states lies in shells that aren't named, such as most elements' outer s, or in no orbital, as between the atoms. Most metals' empty p shells aren't projected on, so their neighbours' counts and shares take in part of that weight."], "caution": "The crystal's structure or ground state is in some doubt; see the notes after the results.", "structure": {"cell": {"a": 6.603, "c": 3.965}, "sites": [["Zr", "3f", 0.4252, 0, 0], ["Rh", "3g", 0.7543, 0, 0.5], ["Ge", "1a", 0, 0, 0], ["Ge", "2d", "1/3", "2/3", 0.5]], "relaxed_in": "r²SCAN", "starting_structure": "a calculated one from the Open Quantum Materials Database"}, "values": {"filled_shells": {"Zr 4d": {"electrons_per_atom": 3.0, "centre_eV": -2.65, "lower_mark_eV": -6.6, "upper_mark_eV": -0.5}, "Rh 4d": {"electrons_per_atom": 8.3, "centre_eV": -3.02, "lower_mark_eV": -5.0, "upper_mark_eV": -1.3}, "Ge 4s": {"electrons_per_atom": 1.3, "centre_eV": -9.66, "lower_mark_eV": -10.4, "upper_mark_eV": -5.9}, "Ge 4p": {"electrons_per_atom": 3.0, "centre_eV": -3.63, "lower_mark_eV": -5.6, "upper_mark_eV": -1.1}}, "states_at_the_fermi_level_per_eV_per_atom": 0.67, "mean_states_per_eV_per_atom_in_ranges_from_the_fermi_level": {"−1.5 to 0 eV": 0.54, "−0.3 to 0 eV": 0.52, "0 to 0.3 eV": 0.6, "0 to 1.5 eV": 0.63}, "shares_at_the_fermi_level_percent": {"Zr 4d": 45, "Rh 4d": 38, "Ge 4p": 11, "Ge 4s": 2, "the rest": 5}, "states_at_the_fermi_level_per_eV_per_atom_of_its_element": {"Zr 4d": 0.9, "Rh 4d": 0.76, "Ge 4s": 0.032, "Ge 4p": 0.22}}, "ground_state": {"method": "r²SCAN", "program": "our DFT code", "energy_above_hull_meV_per_atom": 18, "magnetic_order": "none"}, "notes_on_the_results": {"notes": ["Within 1.5 eV of the Fermi level the density of states, per eV and atom and averaged over about 0.1 eV, is highest (1.04) at the lower end of that range. Within 1.5 eV of the Fermi level it is lowest (0.32) at −0.35 eV.", "The remaining notes are on the crystal's structure and ground state.", "The crystal lies 18 meV per atom above another structure of this formula, one from the Materials Project in space group Pnma."]}, "run_times": {"this_property": ["Our DFT code, r²SCAN single point with density of states (9 atoms, 324 k-points, 2,448-point k-mesh for the density of states): 23 s on 16 vCPUs (Intel Xeon)."]}}